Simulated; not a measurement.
{"formula": "Ba3CaBi6Se13", "space_group": "P2_1/m", "property": "orbital make-up of the electronic states", "method": {"name": "r²SCAN+rVV10, with Löwdin's projections of the states", "program": "our DFT code", "known_error": "In our tests on 61 crystals, our DFT code and VASP agreed within 0.05 eV on a centre and 1 point on a share nine times in ten, but another choice of orbitals often changes a share by 10 to 60% of itself, and typically moves a centre by 0.1 eV, or by 0.3 for an early metal's d and 0.7 for a metal's p."}, "notes": ["Our DFT code projects the states on free atoms' orbitals, made orthogonal by Löwdin's method, and our own script averages over energy, so counts and shares are approximate.", "A shell's centre is the mean energy of the middle 80% of its filled states, over all its element's atoms, and its marks are the means around their 10% and 90% points. Its count includes its share of the bonds, so a formally empty shell has one too.", "Energies are from the valence-band top, and states are counted down to −17 eV. A shell may have gaps between its marks, so its centre is a mean and needn't be a level. Weight in a distant band can pull a mark far out, and the centre too.", "The shares of the highest filled and the lowest empty state are means over any states that are degenerate with them. Those within 0.3 eV can differ, since a flatter band nearby can outweigh that state.", "The rest of the states lies in shells that aren't named, such as most elements' outer s, or in no orbital, as between the atoms. Most metals' empty p shells aren't projected on, so their neighbours' counts and shares take in part of that weight.", "The empty d shells of Ba and Ca are projected on for the shares, and not for the counts.", "The d shells of Ba and Ca are wide enough to take in part of the neighbours' states, so their weight in the filled states can be too high.", "These states are calculated without spin–orbit coupling, which would split Ba 5p, Bi 6p and Se 4p, and could mix or swap the make-up of the band edges.", "The remaining notes are on the crystal's structure and ground state.", "The ground state's band edges weren't searched for again with spin–orbit coupling, so its gap with that may be too wide. The ground state's two gaps alone don't show whether spin–orbit coupling has inverted the bands.", "Without spin–orbit coupling, the gap in r²SCAN+rVV10 of a compound of Pb, Bi or Po can be far wider than the real one, as it is in PbTe and Bi₂Te₃.", "With spin–orbit coupling a gap in r²SCAN+rVV10 is usually too narrow, unless the bands are inverted, so it needn't be nearer the real one than the gap without."], "values": {"filled_shells": {"Ba 5p": {"electrons_per_atom": 6.0, "centre_eV": -12.63, "lower_mark_eV": -13.3, "upper_mark_eV": -11.9}, "Bi 6s": {"electrons_per_atom": 2.0, "centre_eV": -10.35, "lower_mark_eV": -13.5, "upper_mark_eV": -4.0}, "Bi 6p": {"electrons_per_atom": 2.3, "centre_eV": null, "lower_mark_eV": null, "upper_mark_eV": -1.9}, "Se 4p": {"electrons_per_atom": 4.8, "centre_eV": -2.08, "lower_mark_eV": -4.3, "upper_mark_eV": -0.8}}, "shares_within_0.3_eV_of_the_valence_band_top_percent": {"Se 4p": 80, "Bi 6s": 9, "Bi 6p": 6, "Ba 5d": 1, "Ca 3d": 1, "the rest": 3}, "shares_within_0.3_eV_of_the_conduction_band_bottom_percent": {"Bi 6p": 63, "Se 4p": 17, "Ba 5d": 3, "Bi 6s": 1, "the rest": 15}, "shares_of_the_highest_filled_state_percent": {"Se 4p": 78, "Bi 6s": 10, "Bi 6p": 7, "Ba 5d": 1, "the rest": 4}, "shares_of_the_lowest_empty_state_percent": {"Bi 6p": 69, "Se 4p": 11, "Ba 5d": 3, "Bi 6s": 1, "the rest": 17}}, "structure": {"cell": {"a": 17.291, "b": 4.262, "c": 18.565, "beta": 90.62}, "sites": [["Ba", "2e", 0.0179, 0.25, 0.3436], ["Ba", "2e", 0.2368, 0.25, 0.1769], ["Ba", "2e", 0.7499, 0.25, 0.2663], ["Ca", "2e", 0.4873, 0.25, 0.2493], ["Bi", "2e", 0.1738, 0.25, 0.5243], ["Bi", "2e", 0.3988, 0.25, 0.9767], ["Bi", "2e", 0.4196, 0.25, 0.5784], ["Bi", "2e", 0.6697, 0.25, 0.6198], ["Bi", "2e", 0.8106, 0.25, 0.0442], ["Bi", "2e", 0.99, 0.25, 0.8831], ["Se", "2e", 0.1059, 0.25, 0.0348], ["Se", "2e", 0.1265, 0.25, 0.6645], ["Se", "2e", 0.225, 0.25, 0.3613], ["Se", "2e", 0.267, 0.25, 0.8752], ["Se", "2e", 0.3974, 0.25, 0.7237], ["Se", "2e", 0.4609, 0.25, 0.4085], ["Se", "2e", 0.517, 0.25, 0.0932], ["Se", "2e", 0.6301, 0.25, 0.7617], ["Se", "2e", 0.6879, 0.25, 0.944], ["Se", "2e", 0.6953, 0.25, 0.4444], ["Se", "2e", 0.8939, 0.25, 0.7671], ["Se", "2e", 0.9213, 0.25, 0.1739], ["Se", "2e", 0.9258, 0.25, 0.5142]], "relaxed_in": "r²SCAN+rVV10", "starting_structure": "a guess, made by putting other elements into another crystal's structure, and relaxing or resizing it with learned potentials"}, "ground_state": {"method": "r²SCAN+rVV10", "program": "our DFT code", "energy_above_hull_meV_per_atom": 0, "magnetic_order": "none"}, "notes_on_the_results": {"notes": ["Part of Bi 6p lies far down, among the s bands, which pull its lower mark down to −10.8 eV, and can pull its centre too, which comes out at −3.90 eV, so neither is given as a value.", "The highest energy at which Ba 5p holds most of the states is −12.51 eV, with no empty range between that and the next filled states."]}, "run_times": {"this_property": ["Our DFT code, r²SCAN+rVV10 single point with density of states, 2 runs (46 atoms, 63 k-points, 156-point k-mesh for the density of states): 9.4 to 11 min each on 16 vCPUs (Intel Xeon).", "Of these, the runs added for the analysis of the shells (methods run: r²SCAN+rVV10) used 2.5 vCPU-hours.", "Of these, the runs added for the analysis of the band edges (methods run: r²SCAN+rVV10) used 2.8 vCPU-hours.", "A calculation may also rest on runs that weren't added for it."]}}